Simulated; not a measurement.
{"formula": "BaGdAuTe3", "space_group": "Cmcm", "property": "magnetic ground state among collinear orders", "method": {"name": "r²SCAN+rVV10", "program": "dft", "known_error": "On compounds whose moments are Gd's in our tests, it told rightly whether a magnet has a net moment or is an antiferromagnet in 74 of 88, and gave a net moment to 14 of the 68 antiferromagnets. Its competing phases and elements may have used any of our builds. Put on one zero, their energies agreed within 0.13 meV per atom in nine of ten, but about one magnetic run in fifty ended in another state."}, "notes": ["The moments are spins alone, and a site's is that within a sphere whose radius is about 0.4 of its atom's shortest bond.", "The values with spin–orbit coupling rest on a further run, with no atom moved and the spins started along c. All the others leave it out.", "Without spin–orbit coupling, a narrow gap in r²SCAN+rVV10 of a compound of Sb, Te, Hg or Tl can be too wide as well as too narrow.", "With spin–orbit coupling a gap in r²SCAN+rVV10 is usually too narrow, so it needn't be nearer the real one than the gap without."], "caution": "Some of these results are doubtful; see the notes after them.", "values": {"magnetic_order": "antiferromagnetic", "kind_of_order_is_decided_in_this_method": false, "net_moment_μB_per_formula_unit": 0.0, "site_moments_μB": {"Gd": [7.02, -7.02]}, "with_spin_orbit": {"sizes_of_spin_moments_μB": {"Gd": 6.99}}, "without_it_on_the_same_k_points": {"sizes_of_spin_moments_μB": {"Gd": 7.02}}, "list_of_orders": [{"order": "the ground state's order (spins opposed in none of the Gd–Gd pairs at 4.47 Å, all at 5.72 Å and none at 7.81 Å)", "energy_meV_per_magnetic_atom": -0.4}, {"order": "spins opposed in none of the Gd–Gd pairs at 4.47 Å, all at 5.72 Å and all at 7.81 Å", "energy_meV_per_magnetic_atom": -0.4}, {"order": "spins opposed in all of the Gd–Gd pairs at 4.47 Å, none at 5.72 Å and half at 7.81 Å", "energy_meV_per_magnetic_atom": -0.3}, {"order": "spins opposed in none of the Gd–Gd pairs at 4.47 Å, half at 5.72 Å and all at 7.81 Å", "energy_meV_per_magnetic_atom": -0.3}, {"order": "parallel spins", "energy_meV_per_magnetic_atom": 0}]}, "structure": {"cell": {"a": 4.47, "b": 14.958, "c": 11.448}, "sites": [["Ba", "4c", 0, 0.2431, 0.25], ["Gd", "4a", 0, 0, 0], ["Au", "4c", 0, 0.5352, 0.25], ["Te", "4c", 0, 0.9209, 0.25], ["Te", "8f", 0, 0.359, 0.5527]], "relaxed_in": "r²SCAN+rVV10", "starting_structure": "a calculated one from the Open Quantum Materials Database"}, "ground_state": {"method": "r²SCAN+rVV10", "program": "dft", "energy_above_hull_meV_per_atom": 0}, "notes_on_the_results": {"notes": ["By their coarse meshes of k-points, the list's energies can be several meV off.", "The lowest orders that were compared lie within 1 meV per magnetic atom of each other, so in this method the crystal would order only below about 10 K, if at all, unless other pairs of spins couple more strongly.", "The magnetic order is undecided, since the lowest states are too close to rank with confidence. One of them has a net moment of 7.0 μB per formula unit, and the values are for another. Spins are parallel out to 4.47 Å, and opposed in all of the Gd–Gd pairs at 5.72 Å and in all at 7.26 Å. The spins form alternating (001) layers, 5.7 Å apart.", "This is the lowest state found from nine collinear starts. The list's distances and energies, per Gd, are from rougher runs with fewer k-points, on the structure relaxed from parallel spins. With the full k-points, and relaxed only where that promised a gain, this state lies 0.3 meV per Gd below parallel spins. Relaxing this order promised next to no gain, so its structure is the one to which the parallel start relaxed. The gap depends on the order: in r²SCAN+rVV10 and on the same k-points, another state, with a net moment of 7.0 μB per formula unit, has a gap that is 0.20 eV narrower. In the rougher runs, an opposed order at +0.1 meV per Gd has a gap in r²SCAN+rVV10 that is 0.26 eV wider than parallel spins'. The list leaves out further states, from −0.2 up."]}}